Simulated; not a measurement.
{"formula": "BiAu5S4", "space_group": "P-1", "property": "relaxed structure and formation energy", "method": {"name": "r²SCAN", "program": "dft", "known_error": "On compounds other than oxides and halides in our tests, it missed measured formation enthalpies by 0.06 eV per atom and volumes by 1.6% on average. Its competing phases and elements may have used any of our builds. Put on one zero, their energies agreed within 0.13 meV per atom in nine of ten, but about one magnetic run in fifty ended in another state."}, "notes": ["A learned potential took the relaxation's first steps, and DFT finished it. No distortion of lower symmetry was looked for, except any that an order of spins or orbitals brings, so the crystal may be unstable against one.", "The values with spin–orbit coupling rest on a further run, with no atom moved. All the others leave it out. In our tests on four compounds of Pb, formation energies lay 0.12 eV per atom below measured enthalpies on average without the coupling, and 0.03 below with it. The states at the Fermi level that it has with the coupling are averaged over about 0.1 eV.", "The hull is built from a list of measured and predicted phases of these elements, in the same method. Most of those were relaxed by a learned potential and then loosely by DFT, which in a few left the potential's cell as it was.", "In our tests the cohesive energies of 22 transition metals missed by 0.4 eV per atom on average, and a compound carries its elements' errors in proportion.", "Without spin–orbit coupling, which lowers free atoms of Tl, Pb, Bi and Po, the cohesive energy is too high.", "A label such as Au1 counts that element's sites, in the structure's order.", "The formation energy is relative to rhombohedral Bi, fcc Au and orthorhombic S₈.", "Our list of phases has no other structure of this formula, so none was compared.", "Without spin–orbit coupling, the gap in r²SCAN of a compound of Pb, Bi or Po can be far wider than the real one, as it is in PbTe and Bi₂Te₃.", "With spin–orbit coupling a gap in r²SCAN is usually too narrow, so it needn't be nearer the real one than the gap without."], "caution": "Some of these results are doubtful; see the notes after them.", "structure": {"cell": {"a": 4.277, "b": 7.689, "c": 7.667, "alpha": 109.27, "beta": 96.96, "gamma": 90.89}, "sites": [["Bi", "1a", 0, 0, 0], ["Au", "1c", 0, 0.5, 0], ["Au", "2i", 0.2082, 0.7959, 0.478], ["Au", "2i", 0.4187, 0.4876, 0.7404], ["S", "2i", 0.1388, 0.2259, 0.7845], ["S", "2i", 0.4557, 0.7966, 0.7627]], "relaxed_in": "r²SCAN", "before_relaxation": {"source": "a calculated one from the Alexandria database", "space_group": "P-1", "cell": {"a": 4.414, "b": 7.701, "c": 7.802, "alpha": 109.95, "beta": 98.03, "gamma": 91.26}, "sites": [["Bi", "1a", 0, 0, 0], ["Au", "1c", 0, 0.5, 0], ["Au", "2i", 0.2262, 0.7922, 0.482], ["Au", "2i", 0.4118, 0.4826, 0.747], ["S", "2i", 0.1161, 0.2214, 0.779], ["S", "2i", 0.4499, 0.7956, 0.7712]]}}, "values": {"formation_energy_eV_per_atom": -0.093, "energy_above_hull_meV_per_atom": 98, "cohesive_energy_eV_per_atom": 3.21, "band_gap_eV": 0.21, "gap_is_direct": false, "least_direct_gap_eV": 0.48, "density_g_per_cm3": 9.31, "volume_Å3_per_atom": 23.58, "magnetic_order": "none", "formation_energy_with_spin_orbit_eV_per_atom": -0.054, "band_gap_with_spin_orbit_eV": 0.0, "states_at_fermi_level_with_spin_orbit_per_eV_per_atom": 0.03, "dimensions_of_bonding": 3, "is_polar": false, "nearest_neighbours_Å": {"Au–S": 2.31, "Bi–S": 2.86}, "neighbours": {"Bi": "6 S (4 at 2.86 and 2 at 2.94 Å) [BiS₆ octahedron, angles 75 to 105°]", "Au1": "2 S at 2.35 Å (180° apart) and 4 Au (2 at 2.81 and 2 at 2.97 Å)", "Au2": "2 S at 2.31 Å (167° apart) and 1 Au at 2.91 Å [1 more S at 3.41 Å]", "Au3": "2 S at 2.33 and 2.46 Å (151° apart) and 3 Au (1 at 2.81, 1 at 2.91 and 1 at 2.97 Å)", "S1": "3 Au (1 at 2.31, 1 at 2.35 and 1 at 2.46 Å) and 1 Bi at 2.86 Å", "S2": "2 Au at 2.31 and 2.33 Å (104° apart) and 2 Bi at 2.86 and 2.94 Å"}, "shortest_distances_of_other_pairs_Å": {"Bi–Au": 3.84}, "lowest_mixture_of_other_formulas": [{"formula": "Au2S", "space_group": "Pn-3m", "share_of_atoms": 0.75, "formation_energy_eV_per_atom": -0.112, "structure_is_from": "the Materials Project"}, {"formula": "Bi2S3", "space_group": "Pnma", "share_of_atoms": 0.25, "formation_energy_eV_per_atom": -0.427, "structure_is_from": "the Materials Project"}], "energy_above_that_mixture_meV_per_atom": 98}, "notes_on_the_results": {"notes": ["With a gap as narrow as this crystal's, r²SCAN can put the wrong valley lowest, as it does in Ge.", "Through its 6 S, Bi shares edges with 2 Bi. That count leaves out Au.", "No moments survive from a start with parallel spins.", "The band gap is indirect, from the zone-boundary point k = (0, 0, 0.5) to Γ. The least direct gap lies at a point near k = (−0.04, 0.06, 0.11). Here k is in the reciprocal axes of the conventional cell.", "With spin–orbit coupling it has no gap, as the valence and conduction bands overlap by at least 0.13 eV."]}, "run_times": {"relaxation_and_ground_state": ["The learned potential PET-MAD, first guess at the structure, which DFT may not use (10 atoms): 12 s on 4 vCPUs (Intel Xeon).", "r²SCAN single point, 4 runs (10 atoms): from 9 s (54 k-points, light settings) to 20 s (48 k-points, spin-polarised) on 4 vCPUs (AMD EPYC), summing to 54 s.", "r²SCAN single point, 2 runs (10 atoms): 9 s (180 k-points) and 14 s (240 k-points) on 16 vCPUs (AMD EPYC).", "r²SCAN relaxation (10 atoms, 96 k-points, 7 steps): 17 s on 16 vCPUs (AMD EPYC).", "r²SCAN single point with band energies, 2 runs (10 atoms, 112 k-points): 8 s (bands at 23 k-points) and 15 s (bands at 245 k-points) on 16 vCPUs (AMD EPYC).", "r²SCAN single point with band energies, 3 runs (10 atoms, 112 k-points, bands at 15 k-points): 18 to 19 s each on 4 vCPUs (AMD EPYC), summing to 55 s.", "r²SCAN+SOC single point with band energies (10 atoms, 54 k-points, bands at 13 k-points): 14 s on 16 vCPUs (AMD EPYC).", "r²SCAN+SOC single point with density of states (10 atoms, 84 k-points, 672-point k-mesh for the density of states): 61 s on 16 vCPUs (AMD EPYC).", "Together these used 45 vCPU-minutes."]}}